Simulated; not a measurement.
{"property": "how strain changes a hop's barrier", "host": "wurtzite BeO", "formula": "BeO", "defect": "an interstitial Fe", "symbol": "Fe_i", "method": "Plane-wave PAW DFT, in a supercell of 224 sites with one k-point away from Γ, Gaussian smearing of 0.01 eV and no symmetry, at 0 K and without vibrations, dispersion or spin–orbit coupling. The starts are the lowest form and the highest saddle of the lowest path for long-range travel that a search with elastic bands had found in r²SCAN, without strain and with an older build. r²SCAN relaxed the atoms to 0.005 eV/Å without strain, and to 0.01 at each strain of the series. The saddle, to twice those forces, came from a minimum-mode search that tested its curvature and order once but not its ends, and was mostly followed by relaxations across that mode and our own Newton steps along it. HSE06 and PBEsol each moved the atoms again, without strain. Each method has its own lattice and elastic constants, and its cutoff's middle is 570 eV in r²SCAN, 510 eV in HSE06 and 510 eV in PBEsol. Each relaxed cell was searched for lower electronic states, with an open shell's net spin held. A strained one starts from the unstrained structure and magnetic order, so another form may come lower under strain. Dipoles come from the stress less the perfect supercell's, averaged over the defect's own symmetry.", "known_error": "This kind missed its check against measurements. The main methods missed five measured migration volumes, all small, by 93% of their mean size on average. Only one was in a host with a gap, germanium, where r²SCAN has the right sign but over twice the size. No saddle's anisotropy was checked. A migration volume can depend on the supercell's size, mostly in oxides and Ge. In r²SCAN a larger supercell changed 13 of 77 migration volumes by over 10% and 0.5 Å³, with a median of 19% among those. Ten of them were among the 32 in oxides, and two among the five in Ge.", "definitions": "Strain and stress are positive in tension. The conventional cell's a lies along x and its b in the plane of x and y, and tensors are listed as xx, yy, zz, yz, xz and xy. The elastic dipole is minus the formation energy's slope in the strain, with the atoms' chemical potentials fixed. The relaxation volume is that energy's slope in the pressure, where 1 Å³ is 6.24 meV/GPa. It's the crystal's change of volume at a fixed number of sites. An atom's listed neighbours are only its nearest, and may leave out bonds that are over about a tenth longer. The barrier is the saddle's energy over the lowest form's, which needn't lie beside it, and leaves out the defect's formation. The migration dipole is the saddle's less the mean over the lowest form's orientations, and a positive migration volume means that pressure raises the barrier. Under biaxial strain the crystal is a film on the named plane with a free face, and under uniaxial stress a bar along the named direction with free sides, both by linear elasticity. Slopes are for the printed orientation under each equivalent plane or direction. The series takes at each sign the one that lowers the energy most, as if the defect could turn, and does so for the form and the saddle separately, so it gives the easiest copy of this hop, which needn't be enough for long-range travel. The barrier's slopes hold only while a strain splits the lowest form's orientations by less than kT.", "notes": ["Another saddle on the path lay within 0.15 eV of this one, and could become the highest under strain.", "This charge needn't be the stable one at a given Fermi level.", "Without strain, one such path runs only within one plane, or any equivalent one, and the search found none as low that spreads further.", "All the methods share a supercell and k-point that needn't have the host's symmetry. Where an unpaired electron has nearly equal orbitals to choose from, that can pick one or turn the dipole.", "The series has no value for the saddle at a biaxial strain of +2%, since its run didn't finish."], "host_crystal": {"space_group": "P6_3mc", "a_b_c_Å": {"r²SCAN": [2.691, 2.691, 4.371], "HSE06": [2.684, 2.684, 4.357], "PBEsol": [2.692, 2.692, 4.371]}, "volume_per_atom_Å3": {"r²SCAN": 6.85, "HSE06": 6.8, "PBEsol": 6.86}, "bulk_modulus_GPa": {"r²SCAN": 225, "HSE06": 228, "PBEsol": 217}, "elastic_constants_in_r²SCAN_GPa": {"C11": 462, "C12": 125, "C13": 87, "C33": 501, "C44": 149, "C66": 168}, "band_gap_eV": {"r²SCAN": 8.56, "HSE06": 9.65, "PBEsol": 7.52}, "gap_under_pressure_meV_per_GPa": {"r²SCAN": 49.3, "HSE06": 50.0, "PBEsol": 48.1}}, "lowest_form": {"charge": 0, "net_spin_μB": 2, "structure_in_r²SCAN": {"point_group_within_0.04_Å": "m", "in_words": "One Fe has 4 O at 1.91 to 2.13 Å, 1 Be at 1.92 Å and 2 Be at 2.45 to 2.46 Å, and lies 0.27 Å from a site of Be, which in the perfect crystal has 4 neighbours at a mean 1.65 Å. One Be lies between the sites, with 3 O at 1.60 to 1.61 Å, 1 Fe at 1.92 Å and 5 Be at 2.02 to 2.08 Å. The host's other largest moves are O by 0.42 Å, O by 0.41 Å and O by 0.30 Å. The largest moments, in μB, are 2.04 on Fe.", "nearest_atoms_Å": ["Fe -0.56 -0.33 -0.70", "Be 0.56 0.33 0.70", "O 0.61 1.84 1.21", "O 1.90 -0.39 1.21", "O -0.69 -0.40 1.42", "O -0.86 1.48 -1.25", "O 0.85 -1.48 -1.25", "Be 0.59 -1.36 1.83", "O -2.27 -1.31 -1.14", "Be -0.87 1.19 1.83", "Be 2.07 1.20 1.80", "Be 0.58 1.85 -0.72", "Be 1.89 -0.42 -0.72"]}, "Bader_charges_and_volumes_in_r²SCAN": "Fe +0.06 e and 12.1 Å³; Be +1.60 e and 1.5 Å³; the perfect host's Be +1.76 e and 1.4 Å³; the perfect host's O -1.76 e and 12.3 Å³", "elastic_dipole_eV": {"r²SCAN": [21.4, 22.1, 31.5, 0.3, 0.6, -0.6], "HSE06": [21.6, 22.3, 32.5, 0.4, 0.7, -0.6], "PBEsol": [20.1, 20.6, 29.1, 0.3, 0.5, -0.5]}, "relaxation_volume_Å3": {"r²SCAN": 17.8, "HSE06": 17.9, "PBEsol": 17.1}}, "saddle": {"charge": 0, "net_spin_μB": 2, "structure_in_r²SCAN": {"point_group_within_0.04_Å": "1", "in_words": "One Fe lies between the sites, with 2 O at 1.79 to 1.80 Å, 1 Be at 1.86 Å, 1 Be at 2.09 Å and 2 Be at 2.25 to 2.27 Å. One Be lies between the sites, with 2 O at 1.56 to 1.59 Å, 1 O at 1.80 Å, 1 Fe at 1.86 Å and 1 Be at 2.10 Å. A site of Be, which in the perfect crystal has 4 neighbours at a mean 1.65 Å, is empty, with 4 O at 1.89 to 2.15 Å from its middle. The host's other largest moves are O by 0.52 Å, O by 0.46 Å and O by 0.35 Å. The largest moments, in μB, are 1.86 on Fe.", "nearest_atoms_Å": ["Be -0.04 0.59 -0.75", "Fe 0.04 -0.67 0.62", "O -1.52 1.09 -0.61", "O 1.48 1.02 -0.59", "O 0.04 -1.94 -0.63", "O -0.01 0.13 2.24", "O 0.00 0.13 -2.49", "Be -1.50 0.96 -2.21", "Be 0.01 -1.56 2.52", "Be -1.37 -2.34 0.09", "Be 1.43 -2.38 0.09"]}, "Bader_charges_and_volumes_in_r²SCAN": "Fe +0.00 e and 12.4 Å³; Be +1.68 e and 1.5 Å³", "elastic_dipole_eV": {"r²SCAN": [21.1, 29.9, 29.9, -3.2, 0.1, -1.9], "HSE06": [21.2, 30.8, 29.9, -2.8, 0.0, 0.0], "PBEsol": [20.7, 28.0, 27.7, -3.2, 0.0, 0.0]}, "relaxation_volume_Å3": {"r²SCAN": 19.2, "HSE06": 19.2, "PBEsol": 18.8}}, "hop": {"largest_moves_between_its_ends": "Fe by (1.5, 0.0, 0.0) Å", "barrier_eV": {"r²SCAN": 0.58, "HSE06": 0.67, "PBEsol": 0.43}, "migration_dipole_eV": {"r²SCAN": [-0.6, 8.2, -1.6, -3.2, 0.1, -1.9], "HSE06": [-0.8, 8.8, -2.6, -2.8, 0.0, 0.0], "PBEsol": [0.3, 7.7, -1.4, -3.2, 0.0, 0.0]}, "migration_volume_Å3": {"r²SCAN": 1.4, "HSE06": 1.3, "PBEsol": 1.6}, "slopes_of_the_barrier": {"meV_per_%_of_biaxial_strain": {"(0 0 1)": {"r²SCAN": -81, "HSE06": -90, "PBEsol": -85}}, "meV_per_%_of_strain_under_uniaxial_stress": {"[1 0 0]": {"r²SCAN": 24, "HSE06": 26, "PBEsol": 14}, "[1 1 0]": {"r²SCAN": -38, "HSE06": -64, "PBEsol": -55}, "[0 1 0]": {"r²SCAN": -78, "HSE06": -64, "PBEsol": -55}}}, "classical_rates_with_an_assumed_prefactor_of_1e13_per_s": {"at_400_°C": {"log10_of_hops_per_s": {"r²SCAN": 8.7, "HSE06": 8.0, "PBEsol": 9.8}, "factor_at_1_GPa_of_pressure": {"r²SCAN": 0.86, "HSE06": 0.87, "PBEsol": 0.84}, "range_of_the_methods_in_decades": 1.7}}}, "agreement_of_the_methods": "Each of the defect's volumes and slopes has 3 methods. Of the 7 that aren't close to zero, they agree on every sign, and their range is a median 22% of the largest size.", "series_in_r²SCAN": {"hydrostatic_pressure": {"volume_change_%": [-1.5, 0.0, 1.5], "pressure_GPa": [3.47, 0.0, -3.27], "lowest_form": {"change_in_formation_energy_meV": [379, 0, -370], "mean_distance_from_Fe_to_its_4_nearest_O_Å": [1.983, 1.991, 1.999]}, "saddle": {"change_in_formation_energy_meV": [410, 0, -399], "mean_distance_from_Fe_to_its_2_nearest_O_Å": [1.786, 1.792, 1.797]}, "barrier_eV": [0.61, 0.579, 0.55]}, "biaxial_strain_on_(0 0 1)": {"strain_%": [-2.0, -1.0, 0.0, 1.0, 2.0], "stress_GPa": [-12.19, -5.82, 0.0, 5.32, 10.16], "volume_change_per_unit_strain": 1.65, "lowest_form": {"change_in_formation_energy_meV": [623, 320, 0, -328, -660], "mean_distance_from_Fe_to_its_4_nearest_O_Å": [1.957, 1.974, 1.991, 2.008, 2.024]}, "saddle": {"change_in_formation_energy_meV": [798, 404, 0, -408, null], "mean_distance_from_Fe_to_its_2_nearest_O_Å": [1.784, 1.788, 1.792, 1.796, null]}, "barrier_eV": [0.755, 0.663, 0.579, 0.499, null]}, "uniaxial_stress_along_[1 0 0]_unless_another_is_named": {"strain_%": [-1.0, 0.0, 1.0], "stress_GPa": [-4.33, 0.0, 4.08], "volume_change_per_unit_strain": 0.62, "lowest_form": {"direction": ["[1 0 0]", null, "[0 1 0]"], "change_in_formation_energy_meV": [114, 0, -132], "mean_distance_from_Fe_to_its_4_nearest_O_Å": [1.985, 1.991, 1.998]}, "saddle": {"direction": ["[1 0 0]", null, "[0 1 0]"], "change_in_formation_energy_meV": [95, 0, -202], "mean_distance_from_Fe_to_its_2_nearest_O_Å": [1.791, 1.792, 1.793]}, "barrier_eV": [0.56, 0.579, 0.509]}}, "run_times": ["r²SCAN relaxation and search for lower states of the perfect supercell, in the DFT code (224 atoms): 176 s on 8 vCPUs (AMD EPYC).", "r²SCAN relaxation and search for lower states, in the DFT code (225 atoms): 288 s on 8 vCPUs (AMD EPYC 9755).", "r²SCAN relaxations and searches for lower states under strain of the perfect supercell, in the DFT code, 4 runs (224 atoms): 192 to 613 s each on 8 vCPUs (AMD EPYC).", "r²SCAN relaxations and searches for lower states under strain, in the DFT code (225 atoms): 2,557 s on 8 vCPUs (AMD EPYC 9755).", "r²SCAN saddle search and search for lower states, in the DFT code (225 atoms): 7,949 s on 8 vCPUs (AMD EPYC 9755).", "r²SCAN saddle searches and searches for lower states under strain, in the DFT code (225 atoms): 10,864 s on 8 vCPUs (AMD EPYC 9755).", "HSE06 relaxation and search for lower states of the perfect supercell, in the DFT code (224 atoms): 24 s on one H200.", "HSE06 relaxation and search for lower states, in the DFT code (225 atoms): 40 s on one H100.", "HSE06 saddle search and search for lower states, in the DFT code (225 atoms): 81 s on one H100.", "PBEsol relaxation and search for lower states of the perfect supercell, in the DFT code (224 atoms): 72 s on 8 vCPUs (AMD EPYC).", "PBEsol relaxation and search for lower states, in the DFT code (225 atoms): 170 s on 8 vCPUs (AMD EPYC 9755).", "PBEsol saddle search and search for lower states, in the DFT code (225 atoms): 4,406 s on 8 vCPUs (AMD EPYC 9755)."]}